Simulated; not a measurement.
{"formula": "Cu2OCl2", "space_group": "Fddd", "property": "electric field gradients and quadrupole couplings", "method": {"name": "r²SCAN+U (U = 3 eV on Cu)", "program": "dft", "known_error": "In our tests on 74 crystals, none a known magnet or with a U, 83 quadrupole couplings lay typically 10% from the measured ones, but small ones can be far off, and in four salts with nearly degenerate d orbitals Fe's Mössbauer splittings were mostly 1.6 to 3 times too large."}, "notes": ["The gradients are for atoms at rest. Vzz is the tensor's principal value of largest size. A coupling is the size of eQVzz/h, for the isotope's tabulated quadrupole moment Q (Stone, IAEA, INDC(NDS)-0833, 2021).", "The remaining notes are on the crystal's structure and ground state.", "In our tests on five chlorides and bromides, the gap in r²SCAN with a U was up to 1.5 eV too narrow.", "r²SCAN+U can choose the wrong magnetic order, or give one to a crystal that really has none."], "caution": "The crystal's structure or ground state is in some doubt; see the notes after the results.", "values": {"sites": {"Cu": {"Vzz_1e21_V_per_m2": -8.49, "asymmetry": 0.35, "Vzz_axis": "at 89° to its shortest bond (to O)", "isotope": "63Cu", "quadrupole_coupling_size_MHz": 45.1, "highest_NQR_line_MHz": 23.0}, "O": {"Vzz_1e21_V_per_m2": -2.69, "asymmetry": 0.66, "isotope": "17O", "quadrupole_coupling_size_MHz": 1.66, "highest_NQR_line_MHz": 0.465}, "Cl": {"Vzz_1e21_V_per_m2": -12.2, "asymmetry": 0.1, "isotope": "35Cl", "quadrupole_coupling_size_MHz": 24.1, "highest_NQR_line_MHz": 12.1}}}, "structure": {"origin_choice": 2, "cell": {"a": 7.608, "b": 9.529, "c": 9.73}, "sites": [["Cu", "16c", 0, 0, 0], ["O", "8a", 0.125, 0.125, 0.125], ["Cl", "16g", 0.125, 0.125, 0.4232]], "relaxed_in": "r²SCAN+U (U = 3 eV on Cu)", "starting_structure": "a measured one from the Crystallography Open Database"}, "ground_state": {"method": "r²SCAN+U", "program": "dft", "energy_above_hull_meV_per_atom": 0, "magnetic_order": "antiferromagnetic"}, "notes_on_the_results": {"notes": ["By Löwdin's projections, Cu's d orbitals hold 9.36 electrons, and dxy + dx²−y² − (dxz + dyz)/2 − dz² is −0.55, with z along the axis of Vzz. These counts move charge from anions to cations, so they compare only between sites with like neighbours, and to about 0.03 electron. A positive imbalance makes Vzz more positive, but uneven p orbitals, which aren't counted, often outweigh it.", "The gradients are those of the magnetic state, whose order, uneven filling of the orbitals or slight distortion can give a site a gradient or an asymmetry that the structure's symmetry forbids. Where it makes a site's atoms differ, the largest is given. Vzz runs from −2.69 to −2.59 at O and from −12.2 to −11.8 at Cl. An NQR line leaves out the hyperfine field of that order, which would split it.", "The remaining notes are on the crystal's structure and ground state.", "The electrons with a U may settle in several states, and this is the lowest that a search found in this cell."]}, "run_times": {"this_property": ["r²SCAN+U single point with electric field gradients (20 atoms, 108 k-points, spin-polarised): 41 s on 16 vCPUs (AMD EPYC).", "r²SCAN+U single point (20 atoms, 108 k-points, spin-polarised): 39 s on 16 vCPUs (AMD EPYC).", "Together these used 21 vCPU-minutes."]}}